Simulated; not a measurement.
{"formula": "Ba3In9Sn2", "space_group": "Immm", "property": "Mössbauer parameters", "of": {"nucleus": "119Sn"}, "method": {"name": "r²SCAN", "program": "dft", "known_error": "In our tests its isomer shifts missed 27 measured ones by 0.12 mm/s on average, and its splittings were typically a quarter off, and too large for tin(II)."}, "notes": ["The parameters are for atoms at rest. Velocities are for the γ ray of 23.87 keV. The splitting has the sign of eQVzz, for the excited level's tabulated quadrupole moment Q of −132 mb (Stone, IAEA, INDC(NDS)-0833, 2021).", "The isomer shift is against CaSnO₃ or SnO₂, from the density at the nucleus by a straight line that is fitted to the measured shifts of 27 sites. How well it ranks similar crystals hasn't been tested.", "Spin–orbit coupling is left out, which can move the gradients at and beside In and Sn. In our tests it moved some heavy elements' by next to nothing, and Bi's in Bi₂Se₃ by over half.", "The remaining notes are on the crystal's structure and ground state.", "r²SCAN puts grey tin, the reference for Sn, about 0.1 eV per atom too far below white tin, the metal (against the real difference in Mehl et al., arXiv:2010.07168). So a metal's formation energy can be about 0.1 eV too high for each Sn atom, as our fit to measured intermetallics also finds, with a wide scatter. That changes its energy above the hull only where elemental Sn is a competing phase."], "structure": {"cell": {"a": 5.033, "b": 11.379, "c": 14.858}, "sites": [["Ba", "2a", 0, 0, 0], ["Ba", "4i", 0, 0, 0.3182], ["In", "2d", 0.5, 0, 0.5], ["In", "8l", 0, 0.2711, 0.147], ["In", "8l", 0, 0.3724, 0.3354], ["Sn", "4h", 0, 0.2173, 0.5]], "relaxed_in": "r²SCAN", "starting_structure": "a calculated one from the Alexandria database"}, "values": {"sites": {"Sn": {"isomer_shift_mm_per_s": 2.54, "quadrupole_splitting_mm_per_s": 1.08, "Vzz_1e21_V_per_m2": -12.8, "asymmetry": 0.32, "Vzz_axis": "along b"}}}, "ground_state": {"method": "r²SCAN", "program": "dft", "energy_above_hull_meV_per_atom": 55, "magnetic_order": "none"}, "notes_on_the_results": {"notes": ["By Löwdin's projections, Sn's valence shell holds 1.46 s and 2.46 p electrons, of which the p orbital along the axis of Vzz holds 0.94 electrons, and the two across it 0.76 each on average. These counts move charge from anions to cations, so they compare only between sites with like neighbours, and to about 0.03 electron. In our tests an imbalance of under 0.2 electron followed the gradient poorly. In a few test crystals an s electron was worth about +3.6 mm/s of shift, and a p electron −0.4."]}, "run_times": {"this_property": ["r²SCAN single point with electric field gradients, 2 runs (14 atoms): 12 s (432 k-points) and 14 s (288 k-points) on 16 vCPUs (AMD EPYC).", "r²SCAN single point (14 atoms, 288 k-points): 22 s on 16 vCPUs (AMD EPYC).", "Together these used 13 vCPU-minutes."]}}